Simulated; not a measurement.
{"formula": "Sc2PtAlS", "space_group": "P4/nmm", "property": "plasma frequency and Fermi velocity", "method": {"name": "r²SCAN", "program": "The DFT code and BoltzTraP2 26.3.1", "known_error": "In our tests on 28 metals, its plasma frequencies missed the measured ones by 13% in the median and were mostly too high, most of all in the magnets Fe and FeSn, at 1.7 and 2.6 times the measured."}, "notes": ["BoltzTraP2 interpolated the bands from 728 irreducible k-points. The sums over the Fermi surface are at 300 K, without spin–orbit coupling. The plasma frequency is Drude's, unscreened. All electrons are taken to have one mean free path λ, which isn't calculated. Correlations that make electrons heavier are left out."], "structure": {"origin_choice": 2, "cell": {"a": 3.807, "c": 12.386}, "sites": [["Sc", "2c", 0.25, 0.25, 0.1995], ["Sc", "2c", 0.25, 0.25, 0.6169], ["Pt", "2c", 0.25, 0.25, 0.8527], ["Al", "2a", 0.75, 0.25, 0], ["S", "2c", 0.25, 0.25, 0.4054]], "relaxed_in": "r²SCAN", "starting_structure": "a calculated one from the Alexandria database"}, "values": {"plasma_frequency_eV": 4.01, "rms_fermi_velocity_1e5_m_per_s": 4.71, "resistivity_times_mean_free_path_1e-16_ohm_m2": 15.4, "lowest_plasma_frequency_eV": 1.83, "highest_plasma_frequency_eV": 4.74, "resistivity_times_mean_free_path_along_best_axis_1e-16_ohm_m2": 11.2, "resistivity_times_mean_free_path_along_worst_axis_1e-16_ohm_m2": 59.1}, "ground_state": {"method": "r²SCAN", "program": "dft", "energy_above_hull_meV_per_atom": 93, "magnetic_order": "none"}, "notes_on_the_results": {"notes": ["The plasma frequency is 4.74 eV in the ab plane and 1.83 along c, with a root mean square of 4.01. On their own k-mesh, these sums have 0.50 states per eV and atom at the Fermi level.", "The resistivity times λ is 11.2 × 10⁻¹⁶ Ω m² in the ab plane and 59.1 along c, with a harmonic mean of 15.4."]}, "run_times": {"this_property": ["r²SCAN single point with band energies (10 atoms, 256 k-points, bands at 56 k-points): 15 s on 4 vCPUs (AMD EPYC).", "r²SCAN single point with band energies, 6 runs (10 atoms, 256 k-points): from 8 s (bands at 126 k-points) to 16 s (bands at 320 k-points) on 16 vCPUs, summing to 71 s.", "BoltzTraP2, band interpolation and Boltzmann transport, 4 runs (10 atoms, 6 bands): from 6 s (56 irreducible k-points) to 10 s (728 irreducible k-points) on 4 vCPUs (Intel Xeon), summing to 30 s.", "Together these used 22 vCPU-minutes."]}}